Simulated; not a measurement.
{"formula": "WCr5Ir6", "space_group": "P2/m", "property": "altermagnetism and spin splitting", "method": {"name": "r²SCAN", "program": "dft", "known_error": "Its classing of a given order agreed with a second analysis for all 137 antiferromagnets in our tests, so it is as sure as the calculated order and structure."}, "notes": ["The values leave out spin–orbit coupling.", "The remaining notes are on the crystal's structure and ground state.", "r²SCAN puts the magnetic metals Cr, Fe and Co too low in energy beside many of their compounds, so one that has been made can seem unstable, most of all where that element is among its competing phases.", "r²SCAN can give a metal moments that are too large, or that the real one lacks, and can choose the wrong order.", "r²SCAN's large moments on Cr made several metals' volumes over 5% too large in our tests."], "structure": {"cell": {"a": 4.602, "b": 5.491, "c": 6.611, "beta": 92.68}, "sites": [["W", "1a", 0, 0, 0], ["Cr", "1b", 0, 0.5, 0], ["Cr", "2m", 0.3468, 0, 0.66], ["Cr", "2n", 0.3409, 0.5, 0.667], ["Ir", "2j", 0.5, 0.2513, 0], ["Ir", "4o", 0.1566, 0.251, 0.3316]], "relaxed_in": "r²SCAN", "starting_structure": "a calculated one from the Alexandria database"}, "values": {"is_altermagnet": false, "largest_spin_moment_within_a_sphere_μB": 2.73}, "ground_state": {"method": "r²SCAN", "program": "dft", "energy_above_hull_meV_per_atom": 1, "magnetic_order": "antiferromagnetic"}, "notes_on_the_results": {"notes": ["In the calculated order, spins are opposed in all of the Cr2–Cr2 pairs at 2.60 Å and in all of the Cr3–Cr3 pairs at 2.71 Å. An element's sites are numbered as they come in the structure. The real crystal's pattern can be another.", "It isn't an altermagnet, since a translation takes one spin's atoms to the other's, which makes the two spins' bands the same at every k-point. None of the orders that were searched is one."]}}